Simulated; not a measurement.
{"formula": "MnGe2", "space_group": "C2/m", "property": "Bader charges", "method": {"name": "r²SCAN, with Bader's analysis of the density", "program": "our DFT code", "known_error": "In our tests on over 100 crystals, our DFT code's and VASP's mean charges of an element differed by 0.01 e in the median, and by about 0.3 e at most, in perchlorates, where our DFT code's match a calculation with all the electrons."}, "notes": ["Sites are numbered by element in the order of the structure's list, and are given only where an element's atoms differ by 0.05 e or more.", "A Bader charge is not an oxidation state: in a salt it's usually smaller, and in an alloy it also counts how the atoms share the space.", "Our own script averages the atoms' charges, and gives any maximum of the density on a bond between two like atoms of a non-metal or metalloid to those atoms.", "Electrons between the atoms, as in an electride, count as an atom's unless the density has a maximum there.", "The remaining notes are on the crystal's structure and ground state.", "r²SCAN can give a metal moments that are too large, or that the real one lacks, and can choose the wrong order."], "caution": "The crystal's structure or ground state is in some doubt; see the notes after the results.", "structure": {"cell": {"a": 8.771, "b": 3.472, "c": 7.348, "beta": 119.4}, "sites": [["Mn", "4i", 0.1508, 0, 0.1886], ["Ge", "4i", 0.1624, 0, 0.5513], ["Ge", "4i", 0.4029, 0, 0.1029]], "relaxed_in": "r²SCAN", "starting_structure": "a calculated one from the Alexandria database"}, "values": {"mean_charges_e": {"Mn": 0.4, "Ge": -0.2}, "charges_of_unlike_sites_e": {"Ge1": -0.15, "Ge2": -0.25}, "mean_basin_volumes_Å3": {"Mn": 12.0, "Ge": 18.4}}, "ground_state": {"method": "r²SCAN", "program": "our DFT code", "energy_above_hull_meV_per_atom": 203, "magnetic_order": "antiferromagnetic"}, "notes_on_the_results": {"notes": ["The remaining notes are on the crystal's structure and ground state.", "Another structure of this formula, one from the Materials Project in space group I4/mcm, lies 31 meV per atom below the crystal."]}, "run_times": {"this_property": ["Our DFT code, r²SCAN single point with Bader charges (12 atoms, 480 k-points, spin-polarised): 60 s on 16 vCPUs (AMD EPYC)."]}}